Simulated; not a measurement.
{"formula": "ZnAlAsS", "space_group": "R3m", "property": "surface energy and band edges", "of": {"face": "(0 1 -1 5)", "terminations": ["S, with Zn at 0.30 Å beneath it as cut", "Al, with As at 0.30 Å beneath it as cut"]}, "method": {"name": "r²SCAN on a slab", "program": "dft"}, "notes": ["The cut breaks 3.0 Al–As (2.41 Å), 3.0 Zn–As (2.42 Å) and 3.0 Zn–S (2.41 Å) bonds per nm², for the two new faces together.", "The slab's two sides differ, so its energy and stress are their means, and any pair of numbers is in the order of the terminations.", "The slab is bare and stoichiometric. A learned potential (PET-OMat) chose its cut.", "The remaining notes are on the crystal's structure and ground state.", "The gap in r²SCAN is typically 20 to 30% too narrow, by our tests."], "caution": "Some of these results are doubtful; see the notes after them.", "structure": {"cell": {"a": 3.932, "c": 19.068}, "sites": [["Zn", "3a", 0, 0, 0], ["Al", "3a", 0, 0, 0.4972], ["As", "3a", 0, 0, 0.8733], ["S", "3a", 0, 0, 0.3762]], "relaxed_in": "r²SCAN", "starting_structure": "a calculated one from the Alexandria database", "slab": {"atoms": 32, "thickness_A": 20.3, "surface_cell": {"a": 3.93, "b": 8.75, "gamma": 77.0}}}, "values": {"mean_surface_energy_J_per_m2": null, "ionisation_energy_eV": null, "electron_affinity_eV": null}, "ground_state": {"method": "r²SCAN", "program": "dft", "energy_above_hull_meV_per_atom": 3, "magnetic_order": "none"}, "notes_on_the_results": {"notes": ["As cut, the slab has an electric field inside, from a polar cut or from charge that passes between its sides, and it wasn't relaxed. Another termination of this face needn't have one. Such a field tilts a slab's levels, and makes its energy depend on its thickness. So its figures are unreliable, and none is given as a value."], "on_the_method": {"known_error": "None applies, since it gives no value."}}, "run_times": {"this_property": ["The learned potential PET-OMat, first guess at the structure, which DFT may not use (4 atoms): 11 s on 4 vCPUs (Intel Xeon).", "The learned potential PET-OMat, screening and relaxations of candidate slabs, 4 runs (at most 128 atoms): from 23 s (1 face) to 2.1 min (12 faces) on 16 vCPUs, summing to 4.1 min.", "r²SCAN relaxation in a fixed cell (28 atoms, 9 k-points, cell with vacuum, 4 steps): 26 s on 16 vCPUs (Intel Xeon).", "r²SCAN single point, 3 runs: from 6 s (4 atoms, 156 k-points) to 26 s (28 atoms, 9 k-points, cell with vacuum) on 4 vCPUs, summing to 40 s.", "r²SCAN relaxation in a fixed cell, 3 runs (cell with vacuum): from 12 s (20 atoms, 15 k-points, 5 steps) to 68 s (28 atoms, 36 k-points, 6 steps) on 16 vCPUs (Intel Xeon), summing to 1.8 min.", "r²SCAN single point, 9 runs (cell with vacuum): from 21 s (40 atoms, 9 k-points) to 3.2 min (32 atoms, 98 k-points) on 16 vCPUs (Intel Xeon), summing to 12 min.", "r²SCAN single point, 8 runs: from 12 s (4 atoms, 144 k-points) to 3.9 min (4 atoms, 3,920 k-points) on 4 vCPUs (Intel Xeon), summing to 10 min.", "r²SCAN single point with band energies, 2 runs (cell with vacuum): 67 s (40 atoms, 9 k-points, bands at 20 k-points) and 77 s (28 atoms, 64 k-points, bands at 32 k-points) on 16 vCPUs (Intel Xeon).", "r²SCAN single point with band energies (4 atoms, 108 k-points, bands at 1 k-point): 7 s on 4 vCPUs (Intel Xeon).", "HSE06 single point, 3 runs: from 10 s (4 atoms, 108 k-points) to 75 s (20 atoms, 15 k-points, cell with vacuum) on 16 vCPUs (Intel Xeon), summing to 2.3 min.", "Together these used 6.9 vCPU-hours.", "These runs were for 5 cuts of its faces together."]}}